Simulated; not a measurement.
{"formula": "Mn2Si(P2O7)2", "space_group": "C2/c", "property": "relaxed structure and formation energy", "method": {"name": "r²SCAN+U (U = 1.7 eV on Mn)", "program": "dft", "known_error": "On oxides and halides with a U in our tests, it missed measured formation enthalpies by 0.03 eV per atom and volumes by 1% on average. Its competing phases and elements may have used one too. Put on one zero, their energies agreed within 0.13 meV per atom in nine of ten, but about one magnetic run in fifty ended in another state."}, "notes": ["A learned potential took the relaxation's first steps, and DFT finished it. No distortion of lower symmetry was looked for, except any that an order of spins or orbitals brings, so the crystal may be unstable against one.", "The hull is built from a list of measured and predicted phases of these elements, in the same method. Most of those were relaxed by a learned potential and then loosely by DFT, which in a few left the potential's cell as it was.", "The energies of the metals with a U, and of O₂, F₂ and Cl₂, each have a shift that is fitted to measured formation enthalpies.", "A label such as P1 counts that element's sites, in the structure's order.", "Our list of phases has no other structure of this formula, so none was compared.", "In our tests on oxides of divalent Mn or Ni, the gap in r²SCAN with a U was mostly too narrow, by up to 1.8 eV.", "r²SCAN+U can choose the wrong magnetic order, or give one to a crystal that really has none."], "structure": {"cell": {"a": 17.14, "b": 5.072, "c": 12.411, "beta": 103.35}, "sites": [["Mn", "8f", 0.2461, 0.1544, 0.1313], ["Si", "4e", 0, 0.8511, 0.25], ["P", "8f", 0.1218, 0.3583, 0.6324], ["P", "8f", 0.1338, 0.169, 0.4147], ["O", "8f", 0.0433, 0.3363, 0.6765], ["O", "8f", 0.0636, 0.037, 0.3296], ["O", "8f", 0.0914, 0.2156, 0.5153], ["O", "8f", 0.1393, 0.3591, 0.1177], ["O", "8f", 0.153, 0.426, 0.3697], ["O", "8f", 0.1891, 0.1942, 0.7014], ["O", "8f", 0.2015, 0.0238, 0.9529]], "relaxed_in": "r²SCAN+U (U = 1.7 eV on Mn)", "before_relaxation": {"source": "a measured one from the Crystallography Open Database", "space_group": "C2/c", "cell": {"a": 17.072, "b": 5.045, "c": 12.388, "beta": 103.55}, "sites": [["Mn", "8f", 0.2461, 0.1538, 0.1313], ["Si", "4e", 0, 0.8514, 0.25], ["P", "8f", 0.1215, 0.3589, 0.6323], ["P", "8f", 0.1334, 0.1687, 0.4147], ["O", "8f", 0.0432, 0.3361, 0.6767], ["O", "8f", 0.063, 0.0378, 0.3299], ["O", "8f", 0.0913, 0.2158, 0.5151], ["O", "8f", 0.1392, 0.3588, 0.1179], ["O", "8f", 0.1529, 0.4244, 0.3696], ["O", "8f", 0.1891, 0.1949, 0.7012], ["O", "8f", 0.201, 0.0247, 0.9528]]}}, "values": {"formation_energy_eV_per_atom": -2.533, "energy_above_hull_meV_per_atom": 0, "band_gap_eV": 4.4, "gap_is_direct": false, "least_direct_gap_eV": 4.51, "density_g_per_cm3": 3.07, "volume_Å3_per_atom": 12.5, "magnetic_order": "antiferromagnetic", "kind_of_order_is_decided_in_this_method": true, "net_moment_μB_per_formula_unit": 0.0, "dimensions_of_bonding": 3, "is_polar": false, "nearest_neighbours_Å": {"P–O": 1.48, "Si–O": 1.6, "Mn–O": 2.08}, "neighbours": {"Mn": "6 O at 2.08 to 2.29 Å [MnO₆ octahedron, uneven bonds, angles 81 to 98°]", "Si": "4 O (2 at 1.60 and 2 at 1.61 Å) [SiO₄ tetrahedron]", "P1 and P2": "4 O at 1.48 to 1.60 Å", "O1 and O2": "1 P at 1.56 to 1.57 Å and 1 Si at 1.60 to 1.61 Å (P–O–Si 142 to 169°)", "O3": "2 P at 1.60 Å (132° apart)", "O4 and O5": "1 P at 1.48 Å and 1 Mn at 2.08 Å (P–O–Mn 132 to 138°)", "O6 and O7": "1 P at 1.51 to 1.52 Å and 2 Mn at 2.23 to 2.29 Å"}, "shortest_distances_of_other_pairs_Å": {"Mn–Mn": 3.43}, "lowest_mixture_of_other_formulas": [{"formula": "MnP2O6", "space_group": "C2/c", "share_of_atoms": 0.343, "formation_energy_eV_per_atom": -2.427}, {"formula": "Si5O(PO4)6", "space_group": "R-3", "share_of_atoms": 0.343, "formation_energy_eV_per_atom": -2.706, "structure_is_from": "the Materials Project"}, {"formula": "Mn2P2O7", "space_group": "C2/m", "share_of_atoms": 0.314, "formation_energy_eV_per_atom": -2.459}], "energy_above_that_mixture_meV_per_atom": 0}, "measured": ["Measured at an unlisted temperature: a = 17.072 Å, b = 5.045 Å, c = 12.388 Å and β = 103.55° (Glaum et al., Zeitschrift für anorganische und allgemeine Chemie 628, 2800, 2002; COD 1534612). The relaxed volume is 1.2% larger. In the measured cell, the relaxed fractional coordinates put every atom within 0.02 Å of its measured place.", "Measured: volume 12.35 Å³/atom (diffraction)."], "notes_on_the_results": {"notes": ["Through its 6 O, Mn shares an edge with 1 Mn, and corners with 2 Mn (Mn–O–Mn 117°) and 6 P. Through its 4 O, Si shares corners with 4 P. Through its 4 O, each P shares corners with 3 Mn, 1 Si and 1 P (P–O–P 132°).", "The formation energy is relative to Mn's fitted energy, diamond Si, black P (measured enthalpies usually start from red P or else from white P, which lies higher) and O₂'s fitted energy.", "The relaxed crystal is itself among the listed phases, one from the Materials Project, and the Materials Project or the COD lists a sample in its space group.", "Occupations of the d shells' natural orbitals, out of 1 for each spin, with U = 1.7 eV on Mn: Mn, majority 1.00 × 3, 0.99 × 2 and minority 0.09, 0.06, 0.03, 0.02, 0.01.", "The band gap is indirect, from the zone-boundary point k = (0.5, 0.5, 0) to Γ. The least direct gap lies at Γ. Here k is in the reciprocal axes of the conventional cell."]}, "run_times": {"relaxation_and_ground_state": ["The learned potential PET-OMat, first guess at the structure, which DFT may not use (42 atoms): 11 s on 4 vCPUs (AMD EPYC).", "r²SCAN+U single point, 19 runs (spin-polarised): from 10 s (42 atoms, 24 k-points, light settings) to 1.7 min (42 atoms, 96 k-points) on 16 vCPUs (AMD EPYC), summing to 8.2 min.", "r²SCAN+U relaxation (42 atoms, 25 k-points, spin-polarised, 7 steps): 31 s on 16 vCPUs (AMD EPYC).", "r²SCAN+U single point with band energies, 2 runs (42 atoms, 96 k-points, spin-polarised): 80 s (bands at 106 k-points) and 91 s (bands at 51 k-points) on 16 vCPUs (AMD EPYC).", "Together these used 3.1 vCPU-hours."]}}